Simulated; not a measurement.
{"formula": "Sr4N2F5", "space_group": "Immm", "property": "Bader charges", "method": {"name": "r²SCAN, with Bader's analysis of the density", "program": "our DFT code", "known_error": "In our tests on over 100 crystals, our DFT code's and VASP's mean charges of an element differed by 0.01 e in the median, and by about 0.3 e at most, in perchlorates, where our DFT code's match a calculation with all the electrons."}, "notes": ["Sites are numbered by element in the order of the structure's list, and are given only where an element's atoms differ by 0.05 e or more.", "A Bader charge is not an oxidation state: in a salt it's usually smaller, and in an alloy it also counts how the atoms share the space.", "Our own script averages the atoms' charges, and gives any maximum of the density on a bond between two like atoms of a non-metal or metalloid to those atoms.", "Electrons between the atoms, as in an electride, count as an atom's unless the density has a maximum there.", "The remaining notes are on the crystal's structure and ground state.", "Without a U, r²SCAN can turn an insulating oxide or halide with moments into a metal.", "r²SCAN can give a metal moments that are too large, or that the real one lacks, and can choose the wrong order."], "caution": "The crystal's structure or ground state is in some doubt; see the notes after the results.", "values": {"mean_charges_e": {"Sr": 1.61, "N": -1.04, "F": -0.87}, "charges_of_unlike_sites_e": {"Sr1": 1.56, "Sr2": 1.66}, "mean_basin_volumes_Å3": {"Sr": 17.4, "N": 14.5, "F": 17.7}}, "structure": {"cell": {"a": 3.741, "b": 6.854, "c": 14.886}, "sites": [["Sr", "4g", 0, 0.2577, 0], ["Sr", "4i", 0, 0, 0.2939], ["N", "4i", 0, 0, 0.4549], ["F", "2b", 0, 0.5, 0.5], ["F", "8l", 0, 0.2579, 0.1757]], "relaxed_in": "r²SCAN", "starting_structure": "a calculated one from the Alexandria database"}, "ground_state": {"method": "r²SCAN", "program": "our DFT code", "energy_above_hull_meV_per_atom": 107, "magnetic_order": "ferromagnetic", "kind_of_order_is_decided_in_this_method": false}, "notes_on_the_results": {"notes": ["The remaining notes are on the crystal's structure and ground state.", "The magnetic order is undecided, since the lowest states are too close to rank with confidence."]}, "run_times": {"this_property": ["Our DFT code, r²SCAN single point with Bader charges (11 atoms, 768 k-points, spin-polarised): 19 s on 16 vCPUs (AMD EPYC)."]}}